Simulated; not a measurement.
{"formula": "NbW2Mo3", "space_group": "Cmmm", "property": "relaxed structure and formation energy", "method": {"name": "r²SCAN", "program": "dft", "known_error": "On alloys and other crystals with few anions or none in our tests, it missed measured formation enthalpies by 0.05 eV per atom and volumes by 1.5% on average. Its competing phases and elements may have used any of our builds. Put on one zero, their energies agreed within 0.13 meV per atom in nine of ten, but about one magnetic run in fifty ended in another state."}, "notes": ["A learned potential took the relaxation's first steps, and DFT finished it. No distortion of lower symmetry was looked for, except any that an order of spins or orbitals brings, so the crystal may be unstable against one.", "The values with spin–orbit coupling rest on a further run, with no atom moved. All the others leave it out.", "The hull is built from a list of measured and predicted phases of these elements, in the same method. Most of those were relaxed by a learned potential and then loosely by DFT, which in a few left the potential's cell as it was.", "In our tests the cohesive energies of 22 transition metals missed by 0.4 eV per atom on average, and a compound carries its elements' errors in proportion.", "The states at the Fermi level are averaged over about 0.1 eV.", "A label such as Mo1 counts that element's sites, in the structure's order.", "The formation energy is relative to bcc Nb, bcc W and bcc Mo.", "Our list of phases has no other structure of this formula, so none was compared."], "values": {"formation_energy_eV_per_atom": -0.052, "energy_above_hull_meV_per_atom": 23, "cohesive_energy_eV_per_atom": 6.6, "band_gap_eV": 0.0, "states_at_fermi_level_per_eV_per_atom": 0.43, "unenhanced_sommerfeld_coefficient_mJ_per_K2_per_mol_of_atoms": 1.02, "density_g_per_cm3": 12.9, "volume_Å3_per_atom": 16.06, "magnetic_order": "none", "formation_energy_with_spin_orbit_eV_per_atom": -0.044, "band_gap_with_spin_orbit_eV": 0.0, "states_at_fermi_level_with_spin_orbit_per_eV_per_atom": 0.43, "dimensions_of_bonding": 3, "is_polar": false, "nearest_neighbours_Å": {"W–Mo": 2.73, "Nb–Mo": 2.75}, "neighbours": {"Nb": "8 Mo (4 at 2.75 and 4 at 3.18 Å) and 6 W (4 at 2.77 and 2 at 3.16 Å)", "W": "8 Mo (2 at 2.73, 2 at 2.76 and 4 at 3.18 Å), 3 W (2 at 2.74 and 1 at 3.21 Å) and 3 Nb (2 at 2.77 and 1 at 3.16 Å)", "Mo1": "4 W at 2.76 Å, 6 Mo (4 at 2.77 and 2 at 3.17 Å) and 4 Nb at 3.18 Å", "Mo2": "6 W (2 at 2.73 and 4 at 3.18 Å), 6 Mo (4 at 2.74 to 2.77 and 2 at 3.17 to 3.20 Å) and 2 Nb at 2.75 Å"}, "lowest_mixture_of_other_formulas": [{"formula": "NbW5Mo6", "space_group": "Immm", "share_of_atoms": 0.5, "formation_energy_eV_per_atom": -0.044, "structure_is_from": "Alexandria"}, {"formula": "NbWMo2", "space_group": "Fm-3m", "share_of_atoms": 0.5, "formation_energy_eV_per_atom": -0.107, "structure_is_from": "OQMD"}], "energy_above_that_mixture_meV_per_atom": 23}, "structure": {"cell": {"a": 4.509, "b": 9.538, "c": 4.481}, "sites": [["Nb", "2a", 0, 0, 0], ["W", "4i", 0, 0.3315, 0], ["Mo", "2c", 0.5, 0, 0.5], ["Mo", "4j", 0, 0.168, 0.5]], "relaxed_in": "r²SCAN", "before_relaxation": {"source": "a calculated one from the Alexandria database", "space_group": "Cmmm", "cell": {"a": 4.524, "b": 9.572, "c": 4.51}, "sites": [["Nb", "2a", 0, 0, 0], ["W", "4i", 0, 0.3315, 0], ["Mo", "2c", 0.5, 0, 0.5], ["Mo", "4j", 0, 0.168, 0.5]]}}, "notes_on_the_results": {"notes": ["The relaxed crystal is itself among the listed phases, one from Alexandria.", "No lower state came from starting with parallel spins."]}, "run_times": {"relaxation_and_ground_state": ["The learned potential PET-MAD, first guess at the structure, which DFT may not use (6 atoms): 13 s on 4 vCPUs (AMD EPYC).", "r²SCAN single point, 5 runs (6 atoms): from 8 s (320 k-points, light settings) to 14 s (972 k-points) on 4 vCPUs (AMD EPYC), summing to 57 s.", "r²SCAN relaxation (6 atoms, 420 k-points, 7 steps): 22 s on 4 vCPUs (AMD EPYC).", "r²SCAN single point with band energies (6 atoms, 432 k-points, bands at 370 k-points): 8 s on 16 vCPUs (AMD EPYC).", "r²SCAN single point with density of states (6 atoms, 256 k-points, 2,048-point k-mesh for the density of states): 13 s on 4 vCPUs (AMD EPYC).", "r²SCAN+SOC single point with density of states (6 atoms, 256 k-points, 2,048-point k-mesh for the density of states): 23 s on 16 vCPUs (AMD EPYC).", "Together these used 15 vCPU-minutes."]}}